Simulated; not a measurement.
{"formula": "NbRu6Al5", "space_group": "Immm", "property": "plasma frequency and Fermi velocity", "method": {"name": "r²SCAN", "program": "The DFT code and BoltzTraP2 26.3.1", "known_error": "In our tests on 28 metals, its plasma frequencies missed the measured ones by 13% in the median and were mostly too high, most of all in the magnets Fe and FeSn, at 1.7 and 2.6 times the measured."}, "notes": ["BoltzTraP2 interpolated the bands from 1455 irreducible k-points. The sums over the Fermi surface are at 300 K, without spin–orbit coupling. The plasma frequency is Drude's, unscreened. All electrons are taken to have one mean free path λ, which isn't calculated. Correlations that make electrons heavier are left out."], "structure": {"cell": {"a": 4.27, "b": 6.033, "c": 12.765}, "sites": [["Nb", "2a", 0, 0, 0], ["Ru", "4h", 0, 0.2425, 0.5], ["Ru", "8l", 0, 0.2537, 0.1686], ["Al", "2d", 0.5, 0, 0.5], ["Al", "4i", 0, 0, 0.3318], ["Al", "4j", 0.5, 0, 0.1648]], "relaxed_in": "r²SCAN", "starting_structure": "a calculated one from the Alexandria database"}, "values": {"plasma_frequency_eV": 4.11, "rms_fermi_velocity_1e5_m_per_s": 3.69, "resistivity_times_mean_free_path_1e-16_ohm_m2": 12.2, "lowest_plasma_frequency_eV": 3.38, "highest_plasma_frequency_eV": 4.52, "resistivity_times_mean_free_path_along_best_axis_1e-16_ohm_m2": 10.8, "resistivity_times_mean_free_path_along_worst_axis_1e-16_ohm_m2": 15.8}, "ground_state": {"method": "r²SCAN", "program": "dft", "energy_above_hull_meV_per_atom": 0, "magnetic_order": "none"}, "notes_on_the_results": {"notes": ["The plasma frequency is 4.52 eV along a, 4.34 along b and 3.38 along c, with a root mean square of 4.11. On their own k-mesh, these sums have 0.65 states per eV and atom at the Fermi level.", "The resistivity times λ is 10.8 × 10⁻¹⁶ Ω m² along a, 11.0 along b and 15.8 along c, with a harmonic mean of 12.2."]}, "run_times": {"this_property": ["r²SCAN single point with band energies, 8 runs (12 atoms, 243 k-points): from 7 s (bands at 93 k-points) to 18 s (bands at 727 k-points) on 16 vCPUs (AMD EPYC), summing to 1.8 min.", "BoltzTraP2, band interpolation and Boltzmann transport, 4 runs (12 atoms, 8 bands): from 5 s (93 irreducible k-points) to 12 s (1,455 irreducible k-points) on 4 vCPUs (Intel Xeon), summing to 28 s.", "Together these used 30 vCPU-minutes."]}}